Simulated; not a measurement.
{"formula": "Sr12Ag6Al", "space_group": "Im-3", "property": "orbital make-up of the electronic states", "method": {"name": "r²SCAN, with Löwdin's projections of the states", "program": "our DFT code", "known_error": "In our tests on 61 crystals, our DFT code and VASP agreed within 0.05 eV on a centre and 1 point on a share nine times in ten, but another choice of orbitals often changes a share by 10 to 60% of itself, and typically moves a centre by 0.1 eV, or by 0.3 for an early metal's d and 0.7 for a metal's p."}, "notes": ["Our DFT code projects the states on free atoms' orbitals, made orthogonal by Löwdin's method, and our own script averages over energy, so counts and shares are approximate.", "A shell's centre is the mean energy of the middle 80% of its filled states, over all its element's atoms, and its marks are the means around their 10% and 90% points. Its count includes its share of the bonds, so a formally empty shell has one too.", "Energies are from the Fermi level, and states are counted down to −12 eV, or −17 for Al 3p. A shell may have gaps between its marks, so its centre is a mean and needn't be a level. Weight in a distant band can pull a mark far out, and the centre too.", "Densities of states are of both spins, and are converged to about 5%, except beside narrow peaks and in dips. Those at the Fermi level are averaged over about 0.1 eV, so beside a steep edge they take in its tail.", "The rest of the states lies in shells that aren't named, such as most elements' outer s, or in no orbital, as between the atoms. Most metals' empty p shells aren't projected on, so their neighbours' counts and shares take in part of that weight.", "The empty d shell of Sr is projected on for the shares, and not for the counts.", "The d shell of Sr is wide enough to take in part of the neighbours' states, so its weight at the Fermi level can be too high."], "structure": {"cell": {"a": 11.217}, "sites": [["Sr", "24g", 0, 0.181, 0.2945], ["Ag", "12e", 0.1234, 0, 0.5], ["Al", "2a", 0, 0, 0]], "relaxed_in": "r²SCAN", "starting_structure": "a calculated one from the Alexandria database"}, "values": {"filled_shells": {"Ag 4d": {"electrons_per_atom": 9.9, "centre_eV": -5.07, "lower_mark_eV": -5.6, "upper_mark_eV": -4.6}, "Al 3p": {"electrons_per_atom": 3.6, "centre_eV": -0.74, "lower_mark_eV": -1.7, "upper_mark_eV": -0.2}}, "states_at_the_fermi_level_per_eV_per_atom": 0.76, "mean_states_per_eV_per_atom_in_ranges_from_the_fermi_level": {"−1.5 to 0 eV": 0.54, "−0.3 to 0 eV": 0.65, "0 to 0.3 eV": 0.94, "0 to 1.5 eV": 0.9}, "shares_at_the_fermi_level_percent": {"Sr 4d": 62, "Al 3p": 9, "Ag 4d": 1, "the rest": 29}, "states_at_the_fermi_level_per_eV_per_atom_of_its_element": {"Sr 4d": 0.74, "Ag 4d": 0.02, "Al 3p": 1.24}}, "ground_state": {"method": "r²SCAN", "program": "our DFT code", "energy_above_hull_meV_per_atom": 45, "magnetic_order": "none"}, "notes_on_the_results": {"notes": ["Within 1.5 eV of the Fermi level the density of states, per eV and atom and averaged over about 0.1 eV, is highest (1.66) at the upper end of that range. Within 1.5 eV of the Fermi level it is lowest (0.28) at −1.25 eV."]}, "run_times": {"this_property": ["Our DFT code, r²SCAN single point with density of states, 2 runs (19 atoms, 5×5×5 k-mesh, 9×9×9 k-mesh for the density of states): 70 to 71 s each on 16 vCPUs (Intel Xeon).", "Of these, the runs added for the analysis of the shells (methods run: r²SCAN) used 19 vCPU-minutes.", "Of these, the runs added for the analysis of the Fermi level (methods run: r²SCAN) used 19 vCPU-minutes.", "A calculation may also rest on runs that weren't added for it."]}}